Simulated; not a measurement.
{"material": "amorphous SiO₂/largely crystalline HfO₂ with an oxide layer of 75% Tb and 25% Y", "family": "dipole layers between amorphous silica and largely crystalline hafnia", "design": {"dopant": "Tb", "codopant": "Y", "share": 25}, "added_cations_1e14_per_cm2": {"Tb": 5.44, "Y": 1.81}, "method": "Learned potentials made this structure. NEP89 quenched the two films, and PET-MAD relaxed them, and then, with every mass set to 25 u, melted the middle of the stack at 5000 K, held it at 3200 K for 4.5 ps, cooled it to 1400 K in 9 ps and then to 100 K, and relaxed it. r²SCAN in our DFT code at 500 eV (PAW, Γ point, dipole correction) then relaxed it for up to 12 steps, towards 0.12 eV/Å. Atoms tagged 0 stayed where the potentials put them, and those tagged 2 moved as one body. The undoped stacks' and crystalline oxides' values were calculated beforehand in our DFT code, with the same PAW files. A threshold shift is the vacuum step of a blank, which is the same stack with a layer of HfO₂, less this stack's. The learned potential is poor for open 4f shells, so it melted Y in place of Tb, and only the DFT relaxation tells the two apart. There Tb is trivalent, with its 4f electrons held in the core, so their levels are left out of the gap.", "check_against_measurements": "This method missed its check: for six elements, differences between mean shifts were 0.32 V off, where 0.25 was allowed and predicting no change gives 0.44. That supports a large change's direction, and not its size. The other quantities are unchecked. No measured shift was compared for Tb. Measured with Y alone, in other stacks: −0.14 V for 0.1 nm of its oxide, and −0.22 V for 0.7 nm (Zheng et al., IEEE Transactions on Electron Devices, 2022).", "limits": "There is no silicon channel, gate metal or fixed charge, and the layer was put at the interface by hand. The potentials have no explicit long-range electrostatics. PET-MAD's energies favour large dipoles more than r²SCAN's do, so it probably exaggerates differences between layers. The slab's free faces can set its gap. The melt's height is fixed by an assumed volume for each oxide, which the added thickness mostly repeats.", "note": "This is one small glass. Its step scatters from glass to glass by 0.6 to 1.2 V, depending on the layer, so only the mean of many is a prediction. A state's shares are as our DFT code divides it among the atoms, and another division would give other shares.", "caution": "Some of these results are doubtful; see the notes after them.", "zero_of_the_shifts": "The blank only adds HfO₂ to HfO₂, which should shift nothing, yet its vacuum step lies 0.26 ± 0.05 V from that of the stack with no layer, for an unknown cause. So the zero of these shifts is unsure by about that much, and those from the blank were mostly more negative than the measured ones.", "threshold_shift_of_all_cells_V": {"mean": -0.45, "standard_error": 0.07, "cells": 126, "mean_from_the_stack_with_no_layer": -0.193}, "r2SCAN": {"vacuum_step_hafnia_less_silica_eV": -1.229, "slab_gap_eV": 4.338, "highest_filled_state_shares": {"O": 0.96, "Si": 0.0, "Hf": 0.04, "Tb": 0.0, "Y": 0.0}, "lowest_empty_state_shares": {"O": 0.57, "Si": 0.03, "Hf": 0.1, "Tb": 0.28, "Y": 0.01}, "threshold_shift_V": -0.159, "largest_force_left_eV_per_angstrom": 0.073, "dopants": {"Tb": {"effective_coordination_number": 5.6, "oxygen_bond_angstrom": 2.28, "share_of_its_oxygens_on_Si": 0.47, "share_of_its_oxygens_on_Hf": 0.6}, "Y": {"effective_coordination_number": 6.16, "oxygen_bond_angstrom": 2.296, "share_of_its_oxygens_on_Si": 0.46, "share_of_its_oxygens_on_Hf": 0.54}}, "Si_O_Si_bridges": 42, "oxygens_on_one_Si": 13, "O_O_bonds": 0}, "structure_from_the_learned_potentials": {"cell_angstrom": [10.5, 10.5, 29.0], "elements": "O O O Si O O Si Si O O O O O O Si O O Si Si O O O Si O O Si Si Si Si O O O Si Si O O O O O O O O O Si O Si O O O O O O Si Si Si O Si O Si O Si O O Si O Si Si O O O O O O O Hf O O O Hf O O O Hf O O O O Hf Hf Hf O Hf Hf Hf O Hf Hf O Hf O Hf Hf O O O Hf Hf O O O O O Hf O O O Hf O O O Hf Hf O Hf O Hf Hf O O O O O O O O O Hf O O O O O O O Tb O O O O O O O O O Y Tb Tb Y O Tb Tb Tb O O", "tags": "00101011101100111000011000001111010101111000110011001100011111110000110021212221121112122211212111211121221221111212221222212111111222112222121211111111111111111111", "positions_angstrom": [[1.993, 1.491, 8.734], [4.124, 2.274, 7.338], [2.01, 7.17, 13.537], [9.264, 4.665, 5.813], [8.796, 9.287, 10.14], [5.684, 2.677, 5.306], [4.996, 9.902, 9.382], [5.247, 4.27, 9.786], [8.589, 1.328, 10.153], [8.797, 4.752, 7.368], [6.545, 7.522, 11.523], [0.924, 5.687, 9.704], [2.145, 7.383, 7.798], [10.11, 0.345, 8.49], [8.964, 4.396, 12.933], [7.812, 5.493, 12.554], [3.768, 3.591, 9.41], [0.971, 0.713, 7.727], [4.201, 2.12, 5.732], [4.209, 0.537, 5.37], [8.827, 8.846, 5.823], [5.872, 3.29, 10.887], [8.602, 0.033, 9.121], [0.707, 1.694, 6.444], [6.186, 9.282, 5.802], [2.077, 8.446, 6.565], [9.853, 7.606, 6.133], [4.667, 9.713, 6.19], [1.284, 1.506, 15.045], [9.26, 7.729, 12.113], [8.94, 4.105, 14.5], [10.283, 5.031, 12.166], [0.854, 7.152, 8.762], [0.85, 4.61, 10.985], [7.365, 2.613, 7.437], [6.391, 4.515, 8.647], [4.688, 10.034, 7.779], [3.927, 0.07, 10.513], [3.819, 7.694, 11.584], [0.655, 8.182, 9.995], [2.715, 1.504, 15.764], [10.065, 7.369, 7.759], [2.804, 2.816, 5.159], [7.881, 3.848, 8.354], [6.329, 0.172, 9.907], [9.238, 2.7, 10.674], [1.689, 9.894, 7.17], [1.978, 3.761, 7.436], [1.38, 10.089, 17.838], [8.691, 2.943, 12.183], [3.549, 8.567, 5.89], [7.71, 10.076, 7.826], [7.747, 7.108, 12.514], [5.133, 7.269, 10.737], [2.926, 2.761, 8.304], [8.186, 3.61, 5.14], [1.425, 3.113, 6.05], [5.12, 8.282, 9.495], [10.021, 8.737, 11.019], [0.048, 1.76, 16.07], [2.612, 3.367, 13.136], [0.331, 3.061, 10.562], [1.2, 10.465, 14.434], [3.455, 7.796, 13.144], [9.304, 6.249, 5.396], [7.235, 2.443, 5.814], [7.643, 9.903, 6.216], [7.726, 0.898, 5.524], [8.627, 3.844, 9.736], [4.91, 5.744, 10.338], [0.268, 4.088, 5.48], [0.856, 7.983, 5.581], [8.362, 4.86, 23.807], [9.489, 8.478, 20.237], [1.818, 3.107, 23.431], [7.796, 0.709, 15.36], [8.36, 1.361, 23.803], [0.347, 10.108, 22.046], [9.733, 8.358, 22.333], [7.046, 8.319, 19.685], [1.752, 8.074, 19.293], [0.345, 3.11, 22.044], [0.592, 8.005, 17.533], [9.759, 8.596, 16.006], [9.486, 4.92, 20.18], [3.07, 10.115, 21.848], [1.698, 1.214, 19.846], [1.819, 10.108, 23.434], [1.819, 6.607, 23.427], [7.07, 6.608, 23.435], [9.431, 3.226, 17.968], [5.459, 1.354, 18.56], [4.485, 8.36, 22.33], [2.713, 9.965, 19.633], [3.113, 8.36, 23.8], [6.036, 7.073, 15.329], [8.114, 10.125, 19.747], [4.172, 3.02, 18.203], [7.066, 3.108, 23.432], [4.196, 1.354, 20.192], [2.83, 3.042, 19.728], [0.269, 4.788, 18.498], [0.67, 1.359, 23.86], [6.861, 1.283, 19.979], [3.113, 4.858, 23.798], [9.733, 1.358, 22.332], [0.282, 1.344, 18.344], [5.922, 8.362, 23.86], [5.595, 3.107, 22.042], [0.38, 9.676, 12.02], [9.535, 1.326, 20.077], [5.481, 5.357, 16.193], [8.106, 9.673, 16.488], [3.072, 6.61, 21.844], [1.427, 5.991, 17.318], [5.598, 6.61, 22.045], [4.48, 1.358, 22.332], [0.672, 4.861, 23.857], [4.519, 6.879, 13.96], [8.321, 10.109, 21.849], [7.068, 10.108, 23.432], [9.731, 4.859, 22.332], [8.363, 8.358, 23.805], [5.372, 4.687, 18.124], [0.672, 8.356, 23.858], [2.998, 6.515, 19.764], [8.363, 6.776, 19.746], [7.12, 7.9, 16.793], [9.656, 6.632, 18.202], [1.41, 3.081, 18.24], [1.72, 4.929, 19.91], [8.32, 6.608, 21.849], [0.347, 6.608, 22.038], [5.921, 4.858, 23.857], [9.225, 10.368, 18.015], [6.971, 5.309, 19.144], [4.484, 4.858, 22.328], [5.919, 1.358, 23.858], [3.066, 3.104, 21.845], [3.112, 1.36, 23.808], [6.672, 10.284, 17.933], [8.317, 3.112, 21.848], [4.645, 8.292, 16.103], [5.599, 10.109, 22.039], [8.02, 3.19, 19.651], [4.177, 6.416, 18.145], [7.468, 7.67, 14.0], [1.811, 8.081, 15.939], [2.217, 4.266, 11.8], [4.132, 8.364, 20.181], [4.29, 4.758, 20.147], [1.324, 2.353, 13.591], [3.473, 9.409, 13.509], [6.655, 2.907, 17.754], [2.32, 0.318, 12.244], [8.466, 2.654, 16.009], [2.974, 6.062, 15.604], [5.402, 8.4, 18.248], [2.936, 4.312, 14.375], [3.068, 9.888, 15.987], [0.356, 8.5, 14.113], [5.534, 1.405, 11.511], [4.05, 10.25, 18.113], [3.632, 2.148, 12.607]]}, "structure_after_r2SCAN": {"cell_angstrom": [10.5, 10.5, 29.0], "elements": "O O O Si O O Si Si O O O O O O Si O O Si Si O O O Si O O Si Si Si Si O O O Si Si O O O O O O O O O Si O Si O O O O O O Si Si Si O Si O Si O Si O O Si O Si Si O O O O O O O Hf O O O Hf O O O Hf O O O O Hf Hf Hf O Hf Hf Hf O Hf Hf O Hf O Hf Hf O O O Hf Hf O O O O O Hf O O O Hf O O O Hf Hf O Hf O Hf Hf O O O O O O O O O Hf O O O O O O O Tb O O O O O O O O O Y Tb Tb Y O Tb Tb Tb O O", "tags": "00101011101100111000011000001111010101111000110011001100011111110000110021212221121112122211212111211121221221111212221222212111111222112222121211111111111111111111", "positions_angstrom": [[1.993, 1.491, 8.734], [4.124, 2.274, 7.338], [2.315, 7.247, 13.254], [9.264, 4.665, 5.813], [8.837, 9.348, 10.154], [5.684, 2.677, 5.306], [5.286, 9.945, 9.286], [5.267, 4.302, 9.712], [8.725, 1.381, 10.292], [8.797, 4.752, 7.368], [6.823, 7.447, 11.34], [0.961, 5.736, 9.684], [2.145, 7.383, 7.798], [10.11, 0.345, 8.49], [9.185, 4.562, 12.995], [8.034, 5.73, 12.85], [3.789, 3.621, 9.376], [0.971, 0.713, 7.727], [4.201, 2.12, 5.732], [4.209, 0.537, 5.37], [8.827, 8.846, 5.823], [5.951, 3.342, 10.801], [8.5, 0.113, 9.178], [0.707, 1.694, 6.444], [6.186, 9.282, 5.802], [2.077, 8.446, 6.565], [9.853, 7.606, 6.133], [4.667, 9.713, 6.19], [1.559, 1.477, 14.795], [9.514, 7.8, 12.012], [9.31, 4.231, 14.538], [10.457, 5.171, 12.165], [0.854, 7.152, 8.762], [0.966, 4.682, 10.961], [7.365, 2.613, 7.437], [6.398, 4.542, 8.566], [4.688, 10.034, 7.779], [4.297, 0.13, 10.444], [4.096, 7.895, 11.313], [0.754, 8.266, 9.911], [2.988, 1.474, 15.506], [10.065, 7.369, 7.759], [2.804, 2.816, 5.159], [7.881, 3.848, 8.354], [6.647, 0.269, 9.778], [9.306, 2.805, 10.714], [1.689, 9.894, 7.17], [1.978, 3.761, 7.436], [1.585, 10.022, 17.522], [8.778, 3.154, 12.221], [3.549, 8.567, 5.89], [7.71, 10.076, 7.826], [7.987, 7.309, 12.43], [5.4, 7.309, 10.55], [2.926, 2.761, 8.304], [8.186, 3.61, 5.14], [1.425, 3.113, 6.05], [5.56, 8.341, 9.332], [10.161, 8.887, 10.911], [0.298, 1.688, 15.777], [2.828, 3.392, 12.972], [0.382, 3.176, 10.552], [1.508, 10.433, 14.188], [3.765, 7.846, 12.883], [9.304, 6.249, 5.396], [7.235, 2.443, 5.814], [7.643, 9.903, 6.216], [7.726, 0.898, 5.524], [8.612, 3.87, 9.742], [4.989, 5.8, 10.238], [0.268, 4.088, 5.48], [0.856, 7.983, 5.581], [8.649, 4.788, 23.368], [9.79, 8.417, 19.704], [2.105, 3.035, 22.992], [8.001, 0.637, 14.889], [8.647, 1.288, 23.363], [0.634, 10.036, 21.606], [10.02, 8.285, 21.893], [7.317, 8.27, 19.301], [1.99, 8.074, 19.047], [0.632, 3.037, 21.604], [0.814, 7.982, 17.311], [10.008, 8.574, 15.746], [9.745, 4.864, 19.774], [3.356, 10.043, 21.408], [1.966, 1.181, 19.467], [2.106, 10.036, 22.994], [2.106, 6.534, 22.987], [7.356, 6.535, 22.995], [9.71, 3.15, 17.637], [5.702, 1.265, 18.128], [4.772, 8.288, 21.89], [2.971, 9.917, 19.272], [3.4, 8.288, 23.36], [6.338, 6.99, 14.978], [8.379, 10.07, 19.302], [4.446, 2.944, 17.784], [7.353, 3.035, 22.992], [4.468, 1.277, 19.766], [3.103, 2.973, 19.315], [0.547, 4.715, 18.18], [0.957, 1.286, 23.42], [7.107, 1.182, 19.535], [3.4, 4.785, 23.358], [10.02, 1.286, 21.892], [0.532, 1.298, 17.974], [6.209, 8.289, 23.42], [5.882, 3.034, 21.602], [0.556, 9.832, 11.858], [9.792, 1.242, 19.685], [5.778, 5.259, 15.799], [8.285, 9.592, 16.018], [3.358, 6.537, 21.404], [1.872, 6.049, 17.325], [5.884, 6.537, 21.606], [4.767, 1.285, 21.892], [0.959, 4.788, 23.418], [4.841, 6.851, 13.581], [8.608, 10.036, 21.409], [7.355, 10.036, 22.992], [10.018, 4.786, 21.893], [8.65, 8.286, 23.366], [5.647, 4.603, 17.721], [0.959, 8.283, 23.418], [3.18, 6.415, 19.288], [8.612, 6.711, 19.303], [7.375, 7.768, 16.48], [9.908, 6.499, 17.756], [1.687, 3.039, 17.835], [1.963, 4.793, 19.633], [8.606, 6.536, 21.41], [0.634, 6.535, 21.598], [6.208, 4.786, 23.417], [9.375, 10.464, 17.528], [7.244, 5.238, 18.732], [4.771, 4.786, 21.888], [6.206, 1.285, 23.418], [3.353, 3.031, 21.405], [3.399, 1.287, 23.368], [6.872, 10.191, 17.455], [8.604, 3.039, 21.408], [4.866, 8.102, 15.762], [5.886, 10.037, 21.599], [8.252, 3.122, 19.251], [4.452, 6.32, 17.716], [7.642, 8.114, 13.791], [2.022, 8.002, 15.702], [2.372, 4.319, 11.679], [4.396, 8.269, 19.753], [4.555, 4.696, 19.7], [1.544, 2.36, 13.379], [3.81, 9.444, 13.319], [6.926, 2.818, 17.341], [2.585, 0.329, 12.036], [8.687, 2.546, 15.731], [3.337, 6.118, 15.43], [5.655, 8.309, 17.891], [3.176, 4.319, 14.21], [3.322, 9.817, 15.656], [0.603, 8.472, 13.863], [5.834, 1.461, 11.524], [4.289, 10.165, 17.724], [3.846, 2.18, 12.427]]}, "notes_on_the_results": {"known_limit": "Where our DFT code holds a lanthanide's 4f shell in the core, it uses pslibrary's PAW files with an added f projector. That projector was set by agreement with VASP, so a repeat in VASP isn't wholly independent. "}, "run_times": ["melt and quench of 2 cells with the learned potential PET-MAD, 64 runs (164 atoms): 2,499 to 4,549 s each on 4 vCPUs (AMD EPYC, Intel Xeon).", "r²SCAN relaxation in our DFT code, 127 runs (164 atoms): 147 to 1,082 s each on 16 vCPUs (AMD EPYC, Intel Xeon).", "HSE06 single point in our DFT code, 4 runs (164 atoms): 562 to 1,181 s each on 16 vCPUs (AMD EPYC, Intel Xeon)."]}